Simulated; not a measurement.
{"formula": "CoPt5", "space_group": "C2/m", "property": "relaxed structure and formation energy", "method": {"name": "r²SCAN", "program": "our DFT code", "known_error": "On magnetic metals in our tests, it missed measured formation enthalpies by 0.08 eV per atom and volumes by 2% on average. Its competing phases and elements may have used one too. Put on one zero, their energies agreed within 0.13 meV per atom in nine of ten, but about one magnetic run in fifty ended in another state."}, "notes": ["A learned potential took the relaxation's first steps, and DFT finished it. No distortion of lower symmetry was looked for, except any that an order of spins or orbitals brings, so the crystal may be unstable against one.", "The values with spin–orbit coupling rest on a further run, with no atom moved and the spins started along c. All the others leave it out. In our tests on six compounds, our DFT code and VASP differed by 0.01 eV per atom on average in the coupling's effect on the formation energy.", "The hull is built from a list of measured and predicted phases of these elements, in the same method. Most of those were relaxed by a learned potential and then loosely by DFT, which in a few left the potential's cell as it was.", "In our tests the cohesive energies of 22 transition metals missed by 0.4 eV per atom on average, and a compound carries its elements' errors in proportion.", "The states at the Fermi level are averaged over about 0.1 eV.", "A label such as Pt1 counts that element's sites, in the structure's order.", "The formation energy is relative to ferromagnetic fcc Co (lower in r²SCAN than its usual form) and fcc Pt.", "r²SCAN puts the magnetic metals Cr, Fe and Co too low in energy beside many of their compounds, so one that has been made can seem unstable, most of all where that element is among its competing phases. In our tests, the formation energies of CoSb, Co₂P, Zr₂Co, HfCo₂, FeGe, FeSi and Cr₃Si lay about 0.1 to 0.2 eV per atom above measured ones, but those of Pt's alloys with Cr or Fe (CrPt₃, FePt, FePt₃ and Fe₃Pt) lay about as far below.", "r²SCAN can give a metal moments that are too large, or that the real one lacks, and can choose the wrong order."], "values": {"formation_energy_eV_per_atom": -0.069, "energy_above_hull_meV_per_atom": 31, "cohesive_energy_eV_per_atom": 5.59, "band_gap_eV": 0.0, "states_at_fermi_level_per_eV_per_atom": 1.01, "unenhanced_sommerfeld_coefficient_mJ_per_K2_per_mol_of_atoms": 2.39, "density_g_per_cm3": 19.39, "volume_Å3_per_atom": 14.76, "magnetic_order": "ferromagnetic", "kind_of_order_is_decided_in_this_method": true, "net_moment_μB_per_formula_unit": 3.75, "formation_energy_with_spin_orbit_eV_per_atom": -0.059, "band_gap_with_spin_orbit_eV": 0.0, "states_at_fermi_level_with_spin_orbit_per_eV_per_atom": 0.98, "dimensions_of_bonding": 3, "is_polar": false, "nearest_neighbours_Å": {"Co–Pt": 2.69, "Pt–Pt": 2.69}, "neighbours": {"Co": "10 Pt (4 at 2.69, 4 at 2.70 and 2 at 2.78 Å) and 2 Co at 2.74 Å [cuboctahedron]", "Pt1": "12 Pt at 2.74 to 2.80 Å [cuboctahedron]", "Pt2": "2 Co at 2.69 Å and 10 Pt at 2.69 to 2.90 Å [cuboctahedron]", "Pt3": "9 Pt at 2.69 to 2.79 Å and 3 Co (2 at 2.70 and 1 at 2.78 Å) [cuboctahedron]"}, "lowest_mixture_of_other_formulas": [{"formula": "Co2Pt7", "space_group": "Fmmm", "share_of_atoms": 0.5, "formation_energy_eV_per_atom": -0.123, "structure_is_by_analogy": true}, {"formula": "CoPt8", "space_group": "I4/mmm", "share_of_atoms": 0.5, "formation_energy_eV_per_atom": -0.078, "structure_is_from": "OQMD"}], "energy_above_that_mixture_meV_per_atom": 31}, "structure": {"cell": {"a": 9.129, "b": 2.741, "c": 7.83, "beta": 115.32}, "sites": [["Co", "2a", 0, 0, 0], ["Pt", "2c", 0, 0, 0.5], ["Pt", "4i", 0.3371, 0, 0.6785], ["Pt", "4i", 0.3365, 0, 0.1605]], "relaxed_in": "r²SCAN", "before_relaxation": {"source": "a calculated one from the Alexandria database", "space_group": "C2/m", "cell": {"a": 9.204, "b": 2.754, "c": 7.875, "beta": 115.3}, "sites": [["Co", "2a", 0, 0, 0], ["Pt", "2c", 0, 0, 0.5], ["Pt", "4i", 0.3356, 0, 0.6784], ["Pt", "4i", 0.3375, 0, 0.1597]]}}, "notes_on_the_results": {"notes": ["Another structure of this formula, one from Alexandria in space group P4/mmm, lies 2 meV per atom above the crystal, which counts as a tie, and has nearly the same volume."]}, "run_times": {"relaxation_and_ground_state": ["The learned potential PET-OMat, first guess at the structure, which DFT may not use (6 atoms): 11 s on 4 vCPUs (Intel Xeon).", "Our DFT code, r²SCAN single point, 3 runs (6 atoms): from 19 s (576 k-points, light settings) to 39 s (576 k-points, spin-polarised, light settings) on 4 vCPUs (AMD EPYC), summing to 78 s.", "Our DFT code, r²SCAN single point, 14 runs (spin-polarised): from 14 s (12 atoms, 288 k-points, light settings) to 2.3 min (24 atoms, 240 k-points, light settings) on 16 vCPUs, summing to 9.4 min.", "Our DFT code, r²SCAN relaxation, 5 runs (spin-polarised): from 23 s (6 atoms, 432 k-points, 5 steps) to 68 s (12 atoms, 576 k-points, 4 steps) on 16 vCPUs (AMD EPYC), summing to 3.2 min.", "Our DFT code, r²SCAN single point (6 atoms, 576 k-points, spin-polarised, light settings): 1.7 min on 4 vCPUs (AMD EPYC).", "Our DFT code, r²SCAN single point with band energies (6 atoms, 1,152 k-points, bands at 614 k-points, spin-polarised): 37 s on 16 vCPUs (AMD EPYC).", "Our DFT code, r²SCAN single point with density of states (6 atoms, 240 k-points, 1,920-point k-mesh for the density of states, spin-polarised): 14 s on 16 vCPUs (AMD EPYC).", "Our DFT code, r²SCAN+SOC single point with density of states (6 atoms, 240 k-points, 1,920-point k-mesh for the density of states): 2.4 min on 16 vCPUs (AMD EPYC).", "Together these used 4.5 vCPU-hours."]}}